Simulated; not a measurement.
{"series": "on α-cristobalite SiO₂(101) with 4.9 single silanols per nm²: first VOL₃ binds at O–H and loses L as HL; and in this step H₂O replaces the grafted group's L with OH, releasing HL", "what_changes": "the ligand L", "about": "These values are gathered from the members' own records, and the series may have further members that aren't given here. A pair of members is compared in the methods that have both. The methods disagree on it if two put it in opposite orders, each by more than any stated margin, and it's otherwise too close to tell if one is within that margin. Signs are counted likewise. A percentage is null where the mean size is within the margin. Agreement between methods doesn't show that they're right.", "quantities": [{"quantity": "the barrier from the lowest earlier minimum on the surface to the saddle, in eV", "methods_and_checks": ["Plane-wave PAW DFT on slabs in the DFT code, with no zero-point terms. A learned potential proposed the structures, r²SCAN+rVV10 converged them, and any other method is a single point on those. This sort of step missed our check against measurements. Against 4 measured apparent activation energies, of silanes with silica's OH and of water with Al–CH₃, with zero-point terms added, r²SCAN+rVV10 was off by 0.27 eV on average (31% of their mean size), and too low in 2. On the same structures the error was 0.26 eV (30%) in HSE06-D3(BJ), 0.28 eV (33%) in rev-vdW-DF2, 0.48 eV (56%) in RPBE. Of 5 differences over 0.3 eV between those cases, r²SCAN+rVV10 had the right sign in 3, and was off by 0.45 eV (55%) on average. One reference was measured in supercritical CO₂, and one is our slope through two measured rates. No barrier of a metal precursor, or on a nitride, was checked. As a rough test of energies, one molecule's ligand exchanges in r²SCAN+rVV10 released this share of a whole cycle's measured heat, which includes the film's condensation: 72% for Al₂O₃. RPBE has no dispersion term, so can put a state that dispersion binds, as it does a large adsorbed molecule, far too high. The methods' agreement is therefore also counted without it. A value “on a cluster” is a hybrid's on the slab, corrected to the named method on a cluster that is cut from it, and so isn't independent of that hybrid's."], "members": [{"member": "Cl", "r²SCAN+rVV10": 0.68, "HSE06-D3(BJ)": 0.76, "rev-vdW-DF2": 0.74, "RPBE": 1.18, "ωB97M-V": 0.81}, {"member": "OiPr", "r²SCAN+rVV10": 0.64, "HSE06-D3(BJ)": 0.83, "rev-vdW-DF2": 0.7, "RPBE": 1.13, "ωB97M-V": 0.79}], "agreement": {"margin": 0.03, "all methods but RPBE": {"on_each_member's_sign": {"agree": 2, "disagree": 0}, "on_each_pair's_order": {"agree": 0, "disagree": 1}}, "all methods": {"on_each_member's_sign": {"agree": 2, "disagree": 0}, "on_each_pair's_order": {"agree": 0, "disagree": 1}}, "HSE06-D3(BJ) against r²SCAN+rVV10": {"on_each_member's_sign": {"agree": 2, "disagree": 0}, "on_each_pair's_order": {"agree": 0, "disagree": 1}, "mean_difference": 0.135, "mean_absolute_difference_as_percent_of_the_mean_size": 20.5, "mean_absolute_difference_in_changes_between_members_as_percent_of_their_mean_size": 275.0}, "rev-vdW-DF2 against r²SCAN+rVV10": {"on_each_member's_sign": {"agree": 2, "disagree": 0}, "on_each_pair's_order": {"agree": 1, "disagree": 0}, "mean_difference": 0.06, "mean_absolute_difference_as_percent_of_the_mean_size": 9.1, "mean_absolute_difference_in_changes_between_members_as_percent_of_their_mean_size": 0.0}, "ωB97M-V against r²SCAN+rVV10": {"on_each_member's_sign": {"agree": 2, "disagree": 0}, "on_each_pair's_order": {"agree": 0, "disagree": 0, "too_close_to_tell": 1}, "mean_difference": 0.14, "mean_absolute_difference_as_percent_of_the_mean_size": 21.2, "mean_absolute_difference_in_changes_between_members_as_percent_of_their_mean_size": 50.0}, "RPBE against r²SCAN+rVV10": {"on_each_member's_sign": {"agree": 2, "disagree": 0}, "on_each_pair's_order": {"agree": 1, "disagree": 0}, "mean_difference": 0.495, "mean_absolute_difference_as_percent_of_the_mean_size": 75.0, "mean_absolute_difference_in_changes_between_members_as_percent_of_their_mean_size": 25.0}}}, {"quantity": "the largest rise on the whole way from the reactants to the products, any desorption included, in eV", "methods_and_checks": ["Plane-wave PAW DFT on slabs in the DFT code, with no zero-point terms. A learned potential proposed the structures, r²SCAN+rVV10 converged them, and any other method is a single point on those. This sort of step missed our check against measurements. Against 4 measured apparent activation energies, of silanes with silica's OH and of water with Al–CH₃, with zero-point terms added, r²SCAN+rVV10 was off by 0.27 eV on average (31% of their mean size), and too low in 2. On the same structures the error was 0.26 eV (30%) in HSE06-D3(BJ), 0.28 eV (33%) in rev-vdW-DF2, 0.48 eV (56%) in RPBE. Of 5 differences over 0.3 eV between those cases, r²SCAN+rVV10 had the right sign in 3, and was off by 0.45 eV (55%) on average. One reference was measured in supercritical CO₂, and one is our slope through two measured rates. No barrier of a metal precursor, or on a nitride, was checked. As a rough test of energies, one molecule's ligand exchanges in r²SCAN+rVV10 released this share of a whole cycle's measured heat, which includes the film's condensation: 72% for Al₂O₃. RPBE has no dispersion term, so can put a state that dispersion binds, as it does a large adsorbed molecule, far too high. The methods' agreement is therefore also counted without it. A value “on a cluster” is a hybrid's on the slab, corrected to the named method on a cluster that is cut from it, and so isn't independent of that hybrid's."], "members": [{"member": "Cl", "r²SCAN+rVV10": 0.91, "HSE06-D3(BJ)": 0.88, "rev-vdW-DF2": 0.86, "RPBE": 1.18, "ωB97M-V": 0.81}, {"member": "OiPr", "r²SCAN+rVV10": 1.06, "HSE06-D3(BJ)": 1.02, "rev-vdW-DF2": 0.99, "RPBE": 1.13, "ωB97M-V": 1.0}], "agreement": {"margin": 0.03, "all methods but RPBE": {"on_each_member's_sign": {"agree": 2, "disagree": 0}, "on_each_pair's_order": {"agree": 1, "disagree": 0}}, "all methods": {"on_each_member's_sign": {"agree": 2, "disagree": 0}, "on_each_pair's_order": {"agree": 0, "disagree": 1}}, "HSE06-D3(BJ) against r²SCAN+rVV10": {"on_each_member's_sign": {"agree": 2, "disagree": 0}, "on_each_pair's_order": {"agree": 1, "disagree": 0}, "mean_difference": -0.035, "mean_absolute_difference_as_percent_of_the_mean_size": 3.6, "mean_absolute_difference_in_changes_between_members_as_percent_of_their_mean_size": 6.7}, "rev-vdW-DF2 against r²SCAN+rVV10": {"on_each_member's_sign": {"agree": 2, "disagree": 0}, "on_each_pair's_order": {"agree": 1, "disagree": 0}, "mean_difference": -0.06, "mean_absolute_difference_as_percent_of_the_mean_size": 6.1, "mean_absolute_difference_in_changes_between_members_as_percent_of_their_mean_size": 13.3}, "ωB97M-V against r²SCAN+rVV10": {"on_each_member's_sign": {"agree": 2, "disagree": 0}, "on_each_pair's_order": {"agree": 1, "disagree": 0}, "mean_difference": -0.08, "mean_absolute_difference_as_percent_of_the_mean_size": 8.1, "mean_absolute_difference_in_changes_between_members_as_percent_of_their_mean_size": 26.7}, "RPBE against r²SCAN+rVV10": {"on_each_member's_sign": {"agree": 2, "disagree": 0}, "on_each_pair's_order": {"agree": 0, "disagree": 1}, "mean_difference": 0.17, "mean_absolute_difference_as_percent_of_the_mean_size": 17.3, "mean_absolute_difference_in_changes_between_members_as_percent_of_their_mean_size": 133.3}}}, {"quantity": "the saddle's energy from the gas, in eV", "methods_and_checks": ["Plane-wave PAW DFT on slabs in the DFT code, with no zero-point terms. A learned potential proposed the structures, r²SCAN+rVV10 converged them, and any other method is a single point on those. This sort of step missed our check against measurements. Against 4 measured apparent activation energies, of silanes with silica's OH and of water with Al–CH₃, with zero-point terms added, r²SCAN+rVV10 was off by 0.27 eV on average (31% of their mean size), and too low in 2. On the same structures the error was 0.26 eV (30%) in HSE06-D3(BJ), 0.28 eV (33%) in rev-vdW-DF2, 0.48 eV (56%) in RPBE. Of 5 differences over 0.3 eV between those cases, r²SCAN+rVV10 had the right sign in 3, and was off by 0.45 eV (55%) on average. One reference was measured in supercritical CO₂, and one is our slope through two measured rates. No barrier of a metal precursor, or on a nitride, was checked. As a rough test of energies, one molecule's ligand exchanges in r²SCAN+rVV10 released this share of a whole cycle's measured heat, which includes the film's condensation: 72% for Al₂O₃. RPBE has no dispersion term, so can put a state that dispersion binds, as it does a large adsorbed molecule, far too high. The methods' agreement is therefore also counted without it. A value “on a cluster” is a hybrid's on the slab, corrected to the named method on a cluster that is cut from it, and so isn't independent of that hybrid's."], "members": [{"member": "Cl", "r²SCAN+rVV10": -0.03, "HSE06-D3(BJ)": 0.08, "rev-vdW-DF2": 0.07, "RPBE": 0.84, "ωB97M-V": 0.19}, {"member": "OiPr", "r²SCAN+rVV10": -0.05, "HSE06-D3(BJ)": 0.14, "rev-vdW-DF2": 0.04, "RPBE": 0.78, "ωB97M-V": 0.12}], "agreement": {"margin": 0.03, "all methods but RPBE": {"on_each_member's_sign": {"agree": 0, "disagree": 1, "too_close_to_tell": 1}, "on_each_pair's_order": {"agree": 0, "disagree": 1}}, "all methods": {"on_each_member's_sign": {"agree": 0, "disagree": 1, "too_close_to_tell": 1}, "on_each_pair's_order": {"agree": 0, "disagree": 1}}, "HSE06-D3(BJ) against r²SCAN+rVV10": {"on_each_member's_sign": {"agree": 0, "disagree": 1, "too_close_to_tell": 1}, "on_each_pair's_order": {"agree": 0, "disagree": 0, "too_close_to_tell": 1}, "mean_difference": 0.15, "mean_absolute_difference_as_percent_of_the_mean_size": 375.0, "mean_absolute_difference_in_changes_between_members_as_percent_of_their_mean_size": null}, "rev-vdW-DF2 against r²SCAN+rVV10": {"on_each_member's_sign": {"agree": 0, "disagree": 1, "too_close_to_tell": 1}, "on_each_pair's_order": {"agree": 0, "disagree": 0, "too_close_to_tell": 1}, "mean_difference": 0.095, "mean_absolute_difference_as_percent_of_the_mean_size": 237.5, "mean_absolute_difference_in_changes_between_members_as_percent_of_their_mean_size": null}, "ωB97M-V against r²SCAN+rVV10": {"on_each_member's_sign": {"agree": 0, "disagree": 1, "too_close_to_tell": 1}, "on_each_pair's_order": {"agree": 0, "disagree": 0, "too_close_to_tell": 1}, "mean_difference": 0.195, "mean_absolute_difference_as_percent_of_the_mean_size": 487.5, "mean_absolute_difference_in_changes_between_members_as_percent_of_their_mean_size": null}, "RPBE against r²SCAN+rVV10": {"on_each_member's_sign": {"agree": 0, "disagree": 1, "too_close_to_tell": 1}, "on_each_pair's_order": {"agree": 0, "disagree": 0, "too_close_to_tell": 1}, "mean_difference": 0.85, "mean_absolute_difference_as_percent_of_the_mean_size": 2125.0, "mean_absolute_difference_in_changes_between_members_as_percent_of_their_mean_size": null}}}, {"quantity": "the adsorption energy, in eV", "methods_and_checks": ["Plane-wave PAW DFT on slabs in the DFT code, with no zero-point terms. A learned potential proposed the structures, r²SCAN+rVV10 converged them, and any other method is a single point on those. This sort of step missed our check against measurements. Against 4 measured apparent activation energies, of silanes with silica's OH and of water with Al–CH₃, with zero-point terms added, r²SCAN+rVV10 was off by 0.27 eV on average (31% of their mean size), and too low in 2. On the same structures the error was 0.26 eV (30%) in HSE06-D3(BJ), 0.28 eV (33%) in rev-vdW-DF2, 0.48 eV (56%) in RPBE. Of 5 differences over 0.3 eV between those cases, r²SCAN+rVV10 had the right sign in 3, and was off by 0.45 eV (55%) on average. One reference was measured in supercritical CO₂, and one is our slope through two measured rates. No barrier of a metal precursor, or on a nitride, was checked. As a rough test of energies, one molecule's ligand exchanges in r²SCAN+rVV10 released this share of a whole cycle's measured heat, which includes the film's condensation: 72% for Al₂O₃. RPBE has no dispersion term, so can put a state that dispersion binds, as it does a large adsorbed molecule, far too high. The methods' agreement is therefore also counted without it. A value “on a cluster” is a hybrid's on the slab, corrected to the named method on a cluster that is cut from it, and so isn't independent of that hybrid's."], "members": [{"member": "Cl", "r²SCAN+rVV10": -0.71, "HSE06-D3(BJ)": -0.68, "rev-vdW-DF2": -0.67, "RPBE": -0.34, "ωB97M-V": -0.62}, {"member": "OiPr", "r²SCAN+rVV10": -0.69, "HSE06-D3(BJ)": -0.69, "rev-vdW-DF2": -0.66, "RPBE": -0.35, "ωB97M-V": -0.67}], "agreement": {"margin": 0.03, "all methods but RPBE": {"on_each_member's_sign": {"agree": 2, "disagree": 0}, "on_each_pair's_order": {"agree": 0, "disagree": 0, "too_close_to_tell": 1}}, "all methods": {"on_each_member's_sign": {"agree": 2, "disagree": 0}, "on_each_pair's_order": {"agree": 0, "disagree": 0, "too_close_to_tell": 1}}, "HSE06-D3(BJ) against r²SCAN+rVV10": {"on_each_member's_sign": {"agree": 2, "disagree": 0}, "on_each_pair's_order": {"agree": 0, "disagree": 0, "too_close_to_tell": 1}, "mean_difference": 0.015, "mean_absolute_difference_as_percent_of_the_mean_size": 2.1, "mean_absolute_difference_in_changes_between_members_as_percent_of_their_mean_size": null}, "rev-vdW-DF2 against r²SCAN+rVV10": {"on_each_member's_sign": {"agree": 2, "disagree": 0}, "on_each_pair's_order": {"agree": 0, "disagree": 0, "too_close_to_tell": 1}, "mean_difference": 0.035, "mean_absolute_difference_as_percent_of_the_mean_size": 5.0, "mean_absolute_difference_in_changes_between_members_as_percent_of_their_mean_size": null}, "ωB97M-V against r²SCAN+rVV10": {"on_each_member's_sign": {"agree": 2, "disagree": 0}, "on_each_pair's_order": {"agree": 0, "disagree": 0, "too_close_to_tell": 1}, "mean_difference": 0.055, "mean_absolute_difference_as_percent_of_the_mean_size": 7.9, "mean_absolute_difference_in_changes_between_members_as_percent_of_their_mean_size": null}, "RPBE against r²SCAN+rVV10": {"on_each_member's_sign": {"agree": 2, "disagree": 0}, "on_each_pair's_order": {"agree": 0, "disagree": 0, "too_close_to_tell": 1}, "mean_difference": 0.355, "mean_absolute_difference_as_percent_of_the_mean_size": 50.7, "mean_absolute_difference_in_changes_between_members_as_percent_of_their_mean_size": null}}}, {"quantity": "the reaction energy, in eV", "methods_and_checks": ["Plane-wave PAW DFT on slabs in the DFT code, with no zero-point terms. A learned potential proposed the structures, r²SCAN+rVV10 converged them, and any other method is a single point on those. This sort of step missed our check against measurements. Against 4 measured apparent activation energies, of silanes with silica's OH and of water with Al–CH₃, with zero-point terms added, r²SCAN+rVV10 was off by 0.27 eV on average (31% of their mean size), and too low in 2. On the same structures the error was 0.26 eV (30%) in HSE06-D3(BJ), 0.28 eV (33%) in rev-vdW-DF2, 0.48 eV (56%) in RPBE. Of 5 differences over 0.3 eV between those cases, r²SCAN+rVV10 had the right sign in 3, and was off by 0.45 eV (55%) on average. One reference was measured in supercritical CO₂, and one is our slope through two measured rates. No barrier of a metal precursor, or on a nitride, was checked. As a rough test of energies, one molecule's ligand exchanges in r²SCAN+rVV10 released this share of a whole cycle's measured heat, which includes the film's condensation: 72% for Al₂O₃. RPBE has no dispersion term, so can put a state that dispersion binds, as it does a large adsorbed molecule, far too high. The methods' agreement is therefore also counted without it. A value “on a cluster” is a hybrid's on the slab, corrected to the named method on a cluster that is cut from it, and so isn't independent of that hybrid's."], "members": [{"member": "Cl", "r²SCAN+rVV10": 0.03, "HSE06-D3(BJ)": 0.07, "rev-vdW-DF2": 0.04, "RPBE": 0.11, "ωB97M-V": 0.0}, {"member": "OiPr", "r²SCAN+rVV10": 0.28, "HSE06-D3(BJ)": 0.28, "rev-vdW-DF2": 0.27, "RPBE": -0.02, "ωB97M-V": 0.25}], "agreement": {"margin": 0.03, "all methods but RPBE": {"on_each_member's_sign": {"agree": 1, "disagree": 0, "too_close_to_tell": 1}, "on_each_pair's_order": {"agree": 1, "disagree": 0}}, "all methods": {"on_each_member's_sign": {"agree": 0, "disagree": 0, "too_close_to_tell": 2}, "on_each_pair's_order": {"agree": 0, "disagree": 1}}, "HSE06-D3(BJ) against r²SCAN+rVV10": {"on_each_member's_sign": {"agree": 1, "disagree": 0, "too_close_to_tell": 1}, "on_each_pair's_order": {"agree": 1, "disagree": 0}, "mean_difference": 0.02, "mean_absolute_difference_as_percent_of_the_mean_size": 12.9, "mean_absolute_difference_in_changes_between_members_as_percent_of_their_mean_size": 16.0}, "rev-vdW-DF2 against r²SCAN+rVV10": {"on_each_member's_sign": {"agree": 1, "disagree": 0, "too_close_to_tell": 1}, "on_each_pair's_order": {"agree": 1, "disagree": 0}, "mean_difference": 0.0, "mean_absolute_difference_as_percent_of_the_mean_size": 6.5, "mean_absolute_difference_in_changes_between_members_as_percent_of_their_mean_size": 8.0}, "ωB97M-V against r²SCAN+rVV10": {"on_each_member's_sign": {"agree": 1, "disagree": 0, "too_close_to_tell": 1}, "on_each_pair's_order": {"agree": 1, "disagree": 0}, "mean_difference": -0.03, "mean_absolute_difference_as_percent_of_the_mean_size": 19.4, "mean_absolute_difference_in_changes_between_members_as_percent_of_their_mean_size": 0.0}, "RPBE against r²SCAN+rVV10": {"on_each_member's_sign": {"agree": 0, "disagree": 0, "too_close_to_tell": 2}, "on_each_pair's_order": {"agree": 0, "disagree": 1}, "mean_difference": -0.11, "mean_absolute_difference_as_percent_of_the_mean_size": 122.6, "mean_absolute_difference_in_changes_between_members_as_percent_of_their_mean_size": 152.0}}}]}